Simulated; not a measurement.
{"formula": "SrBi2Ta2O9", "space_group": "Cmc2_1", "property": "vacancy", "of": {"defect": "Sr vacancy", "charge": 0}, "method": {"name": "r²SCAN supercell, relaxed in a fixed cell", "program": "dft", "known_error": "In 25 pure metals the vacancy's energy was 0.3 eV from the measured one on average and up to 1.1 eV off, and five vacancies other than O's in compounds with a gap were 0.2 to 1.1 eV too low; no alloy or metallic compound was checked, and of magnetic compounds only two oxides, whose O vacancies were 0.3 and 0.9 eV too high."}, "notes": ["It is in a supercell of 112 atoms that repeats every 11.1 Å.", "In the compound the chemical potential of Sr is at most its element's, and wherever it is lower, the vacancy costs less by as much.", "Only the neutral defect was calculated, though in a crystal with a gap a charged one may cost less.", "The values leave out spin–orbit coupling."], "caution": "Some of these results are doubtful; see the notes after them.", "values": {"formation_energy_with_its_atom_put_in_its_element_eV": 9.73, "the_same_with_no_atom_moved_eV": 10.69, "element_as": "fcc Sr (space group Fm-3m, ferromagnetic in r²SCAN, unlike the real metal; the moments lower that metal by about 8 meV per Sr atom)", "change_of_net_moment_muB": 0.0}, "structure": {"cell": {"a": 25.136, "b": 5.553, "c": 5.558}, "sites": [["Sr", "4a", 0, 0.2479, 0], ["Bi", "8b", 0.1999, 0.2819, 0.0865], ["Ta", "8b", 0.0833, 0.2521, 0.4971], ["O", "4a", 0, 0.2068, 0.4828], ["O", "8b", 0.0675, 0.491, 0.7453], ["O", "8b", 0.0836, 0.0132, 0.2252], ["O", "8b", 0.1567, 0.317, 0.4772], ["O", "8b", 0.2502, 0.0203, 0.2954]], "relaxed_in": "r²SCAN", "starting_structure": "a measured one from the Crystallography Open Database"}, "ground_state": {"method": "r²SCAN", "program": "dft", "energy_above_hull_meV_per_atom": 0, "magnetic_order": "none"}, "notes_on_the_results": {"notes": ["Relaxing moves the nearest atoms: 12 O by 0.03 to 0.15 Å outwards.", "Some of its spins oppose each other, with up to 0.2 μB on one atom. The crystal's gap in r²SCAN is 2.95 eV, and the vacancy leaves 2.0 empty states in it, about 0.5 eV above the valence band.", "Many real oxides, nitrides and halides trap a hole on one or two anions beside a cation's vacancy, and a functional without exact exchange tends to spread it. So such a vacancy's empty levels may lie much deeper in the gap, and nothing here shows that it is a shallow acceptor.", "A learned potential (PET-OMat) gave DFT its first guess, and found no other low minimum by pushing the atoms around this vacancy. Four further starting structures for DFT had a new bond between two of the vacancy's anions. Those gave no clearly lower form. Also relaxed: the same site from a starting structure with bonded anions, 0.37 eV higher (its largest move is O's 1.05 Å and its shortest new contact is O–O at 1.49 Å); the same site from a starting structure with bonded anions, 0.44 eV higher (its largest move is O's 1.07 Å and its shortest new contact is O–O at 1.49 Å); the same site from a starting structure with bonded anions, 0.49 eV higher (its largest move is O's 1.02 Å and its shortest new contact is O–O at 1.49 Å); the same site from a starting structure with bonded anions, 0.60 eV higher.", "The remaining notes are on the crystal's structure and ground state.", "Without spin–orbit coupling, a wide gap in r²SCAN of an oxide of Bi is typically within about 10% of the measured edge of absorption."]}, "run_times": {"this_property": ["The learned potential PET-OMat, relaxations of a supercell with a vacancy (111 atoms, 1 defect position): 2.7 min on 16 vCPUs (AMD EPYC).", "r²SCAN relaxation in a fixed cell, 8 runs (4 k-points): from 49 s (111 atoms, 5 steps) to 4.4 min (111 atoms, spin-polarised, 13 steps) on 16 vCPUs (AMD EPYC), summing to 14 min.", "r²SCAN single point, 14 runs (111 atoms, spin-polarised): from 56 s (4 k-points) to 4.0 min (16 k-points) on 16 vCPUs (AMD EPYC), summing to 19 min.", "r²SCAN single point, 2 runs (28 atoms): 17 s (16 k-points) and 45 s (64 k-points) on 4 vCPUs (AMD EPYC).", "Together these used 9.6 vCPU-hours.", "Its runs, timed or not, include those on the perfect crystal, but not any shared ones behind its element's energy."]}}